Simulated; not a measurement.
{"formula": "CsBi3Se5", "space_group": "Pnma", "property": "relaxed structure and ground state", "method": {"name": "vdW-DF2", "program": "VASP 6.6.1", "in_general": "The crystal is relaxed with density functional theory in VASP, a plane-wave PAW code, using vdW-DF2, a nonlocal van der Waals functional, with spin. DFT starts from a learned potential's guess (PET-MAD or PET-OMat) where that lies near the starting structure, and from the starting structure too where the guess goes far. A few collinear magnetic orders are tried wherever a moment survives, and the relaxation keeps the starting symmetry unless such an order lowers it. All this is at 0 K, for perfectly ordered crystals, without zero-point energy, spin–orbit coupling or a Hubbard U. VASP gives the energies, forces and stresses, and our own optimiser moves the atoms and the cell, with the stress corrected for the finite cutoff.", "caveats": ["Spin–orbit coupling, which is left out, may narrow or close this gap. In our tests on 266 insulators with bismuth, pooled over methods from PBE and r²SCAN to hybrids and G₀W₀, it took 0.45 eV off the gap in the median, and up to 1.7."]}, "values": {"volume_Å3_per_atom": 36.45, "density_g_per_cm3": 5.85, "formation_energy_eV_per_atom": -0.6, "band_gap_eV": 0.93, "least_direct_gap_eV": 0.98, "magnetic_order": "none"}, "structure": {"cell": {"a": 23.287, "b": 4.344, "c": 12.969}, "sites": [["Cs", "4c", 0.2116, 0.25, 0.0126], ["Bi", "4c", 0.0247, 0.25, 0.1374], ["Bi", "4c", 0.1261, 0.25, 0.6964], ["Bi", "4c", 0.4237, 0.25, 0.9055], ["Se", "4c", 0.0617, 0.25, 0.914], ["Se", "4c", 0.1572, 0.25, 0.4746], ["Se", "4c", 0.299, 0.25, 0.2548], ["Se", "4c", 0.3863, 0.25, 0.695], ["Se", "4c", 0.4821, 0.25, 0.1397]], "relaxed_in": "vdW-DF2", "starting_structure": "a measured one from the Crystallography Open Database", "before_relaxation": {"space_group": "Pnma", "cell": {"a": 22.74, "b": 4.171, "c": 12.472}, "sites": [["Cs", "4c", 0.212, 0.25, 0.0115], ["Bi", "4c", 0.0238, 0.25, 0.1366], ["Bi", "4c", 0.1237, 0.25, 0.6937], ["Bi", "4c", 0.4255, 0.25, 0.9062], ["Se", "4c", 0.0633, 0.25, 0.9154], ["Se", "4c", 0.1561, 0.25, 0.4714], ["Se", "4c", 0.3011, 0.25, 0.2526], ["Se", "4c", 0.388, 0.25, 0.6942], ["Se", "4c", 0.4808, 0.25, 0.139]]}}, "measured": ["Measured at an unlisted temperature: a = 22.740 Å, b = 4.171 Å and c = 12.472 Å (Kim et al., Chemical Communications, 2006; COD 7100873). The relaxed volume is 10.9% larger. In the measured cell, the relaxed fractional coordinates put every atom within 0.07 Å of its measured place."], "notes_on_the_results": {"notes": ["Relaxed CsBi₃Se₅: space group Pnma, 36 atoms in the primitive cell, 36.45 Å³ per atom, 5.85 g/cm³", "Neighbours: Cs has 8 Se at 3.72 to 3.99 Å. Bi1 has 6 Se at 3.02 to 3.09 Å [BiSe₆ octahedron]. Bi2 has 6 Se at 2.89 to 3.41 Å [BiSe₆ octahedron, uneven bonds, angles 79 to 98°]. Bi3 has 6 Se at 2.87 to 3.33 Å [BiSe₆ octahedron, uneven bonds, angles 83 to 95°]. Se1 has 4 Bi (1 at 3.02, 2 at 3.03 and 1 at 3.20 Å) and 1 Cs at 3.72 Å. Se2 and Se4 have 3 Bi at 2.87 to 3.09 Å and 2 Cs at 3.78 to 3.94 Å. Se3 has 2 Bi at 2.89 Å (98° apart) and 3 Cs (1 at 3.74 and 2 at 3.99 Å). Se5 has 6 Bi at 3.06 to 3.41 Å.", "Formation energy: −0.600 eV per atom, from bcc Cs (space group Im-3m), rhombohedral Bi (space group R-3m) and trigonal Se (space group P3_121).", "Magnetism: no moments survive from a start with parallel spins.", "Band gap (vdW-DF2): 0.93 eV, indirect, from a point near k = (0, 0.12, 0.22) to the zone-boundary point k = (0.5, 0, 0.5). At their nearest, the two edges' k-points lie 0.26 Å⁻¹ apart. The least direct gap is 0.98 eV, at the zone-boundary point k = (0, 0, 0.5). Spin–orbit coupling, which is left out, may narrow or close this gap. In our tests on 266 insulators with bismuth, pooled over methods from PBE and r²SCAN to hybrids and G₀W₀, it took 0.45 eV off the gap in the median, and up to 1.7. Here k is in the reciprocal axes of the conventional cell."]}, "run_times": {"this_calculation": ["The learned potential PET-MAD, first guess at the structure, which DFT may not use (36 atoms): 13 s on 4 vCPUs (AMD EPYC).", "VASP, vdW-DF2 single point (36 atoms, 6 k-points, spin-polarised, light settings): 5.2 min on 32 vCPUs (AMD EPYC).", "The learned potential PET-OMat, finite-difference Hessian to precondition DFT's relaxation, 2 runs (36 atoms): 14 to 17 s each on 4 vCPUs (AMD EPYC).", "VASP, vdW-DF2 relaxation, 2 runs (36 atoms): 18 min (16 k-points, 3 steps) and 25 min (6 k-points, 7 steps) on 32 vCPUs.", "VASP, vdW-DF2 single point with band energies (36 atoms, 16 k-points, bands at 72 k-points): 38 min on 32 vCPUs (Intel Xeon).", "Together these used 46 vCPU-hours."]}}